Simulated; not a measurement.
{"formula": "CaSc2Mg3", "space_group": "P4/mmm", "property": "Bader charges", "method": {"name": "r²SCAN, with Bader's analysis of the density", "program": "our DFT code", "known_error": "In our tests on over 100 crystals, our DFT code's and VASP's mean charges of an element differed by 0.01 e in the median, and by about 0.3 e at most, in perchlorates, where our DFT code's match a calculation with all the electrons."}, "notes": ["Sites are numbered by element in the order of the structure's list, and are given only where an element's atoms differ by 0.05 e or more.", "A Bader charge is not an oxidation state: in a salt it's usually smaller, and in an alloy it also counts how the atoms share the space.", "Our own script averages the atoms' charges, and gives any maximum of the density on a bond between two like atoms of a non-metal or metalloid to those atoms.", "Electrons between the atoms, as in an electride, count as an atom's unless the density has a maximum there."], "caution": "The crystal's structure or ground state is in some doubt; see the notes after the results.", "structure": {"cell": {"a": 3.671, "c": 11.448}, "sites": [["Ca", "1a", 0, 0, 0], ["Sc", "2g", 0, 0, 0.3475], ["Mg", "1d", 0.5, 0.5, 0.5], ["Mg", "2h", 0.5, 0.5, 0.1941]], "relaxed_in": "r²SCAN", "starting_structure": "a calculated one from the Alexandria database"}, "values": {"mean_charges_e": {"Ca": 1.19, "Sc": 0.85, "Mg": -0.96}, "charges_of_unlike_sites_e": {"Mg1": -0.61, "Mg2": -1.13}, "mean_basin_volumes_Å3": {"Ca": 17.8, "Sc": 19.4, "Mg": 32.5}}, "ground_state": {"method": "r²SCAN", "program": "our DFT code", "energy_above_hull_meV_per_atom": 40, "magnetic_order": "antiferromagnetic"}, "notes_on_the_results": {"notes": ["The remaining notes are on the crystal's structure and ground state.", "Only some starts reach its moments, and DFT often gives such a metal moments that the real one lacks, so this one's may not be real."]}, "run_times": {"this_property": ["Our DFT code, r²SCAN single point with Bader charges (12 atoms, 392 k-points, spin-polarised): 37 s on 16 vCPUs (Intel Xeon)."]}}